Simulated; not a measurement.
{"formula": "Mn5(HAsO4)2(AsO4)2·10H2O", "space_group": "P-1", "property": "band gap", "method": {"name": "HSE06, without phonons or spin–orbit coupling", "program": "dft", "known_error": "In our tests on eight chalcogenides of divalent manganese, HSE06 missed the measured gap by 0.3 eV on average, and was about 1 eV too narrow in the one oxide."}, "notes": ["The least direct gap is taken within one spin.", "HSE06's band edges were sought on its k-mesh, at points where the ground state's bands lie at or near their edges, and where its own levels pointed to a narrower gap. So a place that symmetry doesn't fix is usually taken from those bands, and is only rough.", "Excitations within a partly filled d shell can absorb light far below this gap.", "Coordinates of k are in the reciprocal axes of the conventional cell.", "The remaining notes are on the crystal's structure and ground state.", "r²SCAN+U can choose the wrong magnetic order, or give one to a crystal that really has none."], "caution": "The crystal's structure or ground state is in some doubt; see the notes after the results.", "structure": {"cell": {"a": 6.781, "b": 7.882, "c": 10.698, "alpha": 81.27, "beta": 81.46, "gamma": 84.21}, "sites": [["Mn", "1a", 0, 0, 0], ["Mn", "2i", 0.1086, 0.6373, 0.5687], ["Mn", "2i", 0.3999, 0.9171, 0.406], ["H", "2i", 0.1062, 0.339, 0.7679], ["H", "2i", 0.0979, 0.4659, 0.1309], ["H", "2i", 0.1272, 0.7614, 0.8522], ["H", "2i", 0.1902, 0.652, 0.979], ["H", "2i", 0.2078, 0.1897, 0.2954], ["H", "2i", 0.2621, 0.472, 0.7746], ["H", "2i", 0.2666, 0.2117, 0.0624], ["H", "2i", 0.3275, 0.4727, 0.1209], ["H", "2i", 0.3562, 0.0199, 0.0996], ["H", "2i", 0.3742, 0.1311, 0.8151], ["H", "2i", 0.4708, 0.727, 0.2156], ["As", "2i", 0.0792, 0.0388, 0.6663], ["As", "2i", 0.4016, 0.3763, 0.3627], ["O", "2i", 0.0227, 0.8291, 0.7013], ["O", "2i", 0.0948, 0.1195, 0.8019], ["O", "2i", 0.1036, 0.8475, 0.4105], ["O", "2i", 0.1248, 0.464, 0.7563], ["O", "2i", 0.167, 0.7695, 0.9351], ["O", "2i", 0.1801, 0.4428, 0.4403], ["O", "2i", 0.2221, 0.4496, 0.073], ["O", "2i", 0.271, 0.0934, 0.0443], ["O", "2i", 0.302, 0.0494, 0.572], ["O", "2i", 0.3555, 0.189, 0.3036], ["O", "2i", 0.4217, 0.6816, 0.5412], ["O", "2i", 0.4842, 0.8518, 0.2136], ["O", "2i", 0.4826, 0.5116, 0.2335]], "relaxed_in": "r²SCAN+U (U = 1.7 eV on Mn)", "starting_structure": "a measured one from the Crystallography Open Database"}, "values": {"band_gap_eV": 3.76, "gap_type": "indirect", "valence_top_at": "zone-boundary point k = (0.5, 0.5, 0.5)", "conduction_bottom_at": "Γ", "least_direct_gap_eV": 4.12, "least_direct_gap_at": "near k = (0, 0.01, 0.13)", "sizes_of_the_largest_moments_within_atomic_spheres_μB": {"Mn": 4.32}}, "ground_state": {"method": "r²SCAN+U", "program": "dft", "energy_above_hull_meV_per_atom": 1, "band_gap_eV": 2.68, "magnetic_order": "ferrimagnetic", "kind_of_order_is_decided_in_this_method": false}, "notes_on_the_results": {"notes": ["Both edges belong to the majority spin.", "The remaining notes are on the crystal's structure and ground state.", "The magnetic order is undecided, since the lowest states are too close to rank with confidence.", "The gap depends on the order: in r²SCAN+U and on the same k-points, another state, with opposed spins and no net moment, has a gap that is 0.14 eV wider."]}, "run_times": {"this_property": ["HSE06 single point with band energies (57 atoms, 18 k-points, bands at 7 k-points, spin-polarised): 1.8 min on 32 vCPUs (AMD EPYC)."]}}